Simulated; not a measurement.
{"formula": "V4MnRh5", "space_group": "P4/mmm", "property": "magnetocrystalline anisotropy and orbital moments", "method": {"name": "r²SCAN with spin–orbit coupling, in the projected form, by second variation, summed by tetrahedra", "program": "dft", "known_error": "On 20 ferromagnetic metals in our tests, given their measured structures and orders, it had the measured easy direction for 16 and the anisotropy constant within a factor of two for 10, but another order can reverse its sign. r²SCAN has no unique form for spins that can tilt. On 60 random magnets with small cells, in the DFT code but with smearing, older PAW data and coarser k-meshes, the spin–orbit part in its multicollinear form, which we trust less, differed from the projected form's by a median of 21%, and had the other sign for 6. In the projected form, second variation came within 10% of self-consistent runs for 56 of the 58 of those that had both."}, "notes": ["The anisotropy is for 0 K, and includes the dipolar energy. We haven't tested the orbital moments against measurements.", "The remaining notes are on the crystal's structure and ground state.", "r²SCAN can give a metal moments that are too large, or that the real one lacks, and can choose the wrong order."], "structure": {"cell": {"a": 2.776, "c": 17.772}, "sites": [["V", "2g", 0, 0, 0.1989], ["V", "2g", 0, 0, 0.3996], ["Mn", "1a", 0, 0, 0], ["Rh", "1d", 0.5, 0.5, 0.5], ["Rh", "2h", 0.5, 0.5, 0.1054], ["Rh", "2h", 0.5, 0.5, 0.3008]], "relaxed_in": "r²SCAN", "starting_structure": "a calculated one from the Alexandria database"}, "values": {"anisotropy_constant_MJ_per_m3": -0.063, "anisotropy_energy_meV_per_magnetic_atom": -0.011, "easy_plane_at_right_angles_to": "c", "direction_is_clear_of_the_k_point_error": true, "orbital_moments_μB": {"spins along c": {"V1": 0.004, "V2": 0.001, "Mn": 0.01, "Rh1": 0.003, "Rh2": 0.002}, "spins along a": {"V1": -0.001, "V2": -0.003, "Mn": 0.013, "Rh1": 0.011, "Rh2": 0.007}}}, "ground_state": {"method": "r²SCAN", "program": "dft", "energy_above_hull_meV_per_atom": 36, "magnetic_order": "ferrimagnetic"}, "notes_on_the_results": {"notes": ["In the calculated order, spins are opposed in all of the Mn–Mn pairs at 2.78 Å and in none of the V1–V1 pairs at 2.78 Å. An element's sites are numbered as they come in the structure. The real crystal's pattern can be another.", "Spin–orbit coupling is added to the collinear state by second variation. In r²SCAN the spin moments within atomic spheres are V1 −0.59 and −1.16; V2 0.96 and 0.93; Mn ±3.96; Rh1 −0.06; Rh2 0.04 μB. The magnetic atoms are taken to be those of V1, V2 and Mn.", "The spins lie in the plane at right angles to c. Along c they cost 0.0107 meV per magnetic atom more, so K = −0.063 MJ/m³, to within about 0.020 from the k-points and how they are summed.", "In meV per magnetic atom, the energy along a less that along c is made of −0.0070 from spin–orbit coupling in second variation with smearing, −0.0067 from removing the smearing and +0.0030 from the dipolar fields between the atoms (without a sample's shape). Half the change in each element's spin–orbit energy is V −0.0083, Mn −0.0038, Rh +0.0056. That splits what two elements cause together equally between them, and would add up to the first part if second order were exact. The shares leave out what removing the smearing adds, so they are at best a rough guide to which element causes the anisotropy.", "Orbital moments are means over a site's atoms, projected on orthogonalised (Löwdin) atomic orbitals, in second variation, and positive where parallel to the atom's spin.", "The dipolar part is summed over the spin density of the run without spin–orbit coupling. It leaves out each atom's field on itself, taking an atom to be all the points that lie nearest to it. With touching spheres as the atoms, it would be +0.0025 meV per magnetic atom, in place of +0.0030.", "In its projected form, r²SCAN sees the spin density only along the direction that is being tested, so a tilt of the spins away from that direction has no exchange field.", "The finest k-mesh has 1,600 points. The directions' energies are summed on it by tetrahedra, which have no smearing but converge more slowly with the k-mesh. The density, the spin and orbital moments and the elements' shares have a Gaussian smearing of 0.1 eV. The PAW data and the cutoff, of 528 eV, are the defaults of the DFT code."]}, "run_times": {"this_property": ["r²SCAN single point (20 atoms, 200 k-points, spin-polarised): 33 s on 8 vCPUs (Intel Xeon).", "NumPy and SciPy, dipolar sum over the spin density: 11 s on 8 vCPUs (Intel Xeon).", "r²SCAN single point with force-theorem magnetic anisotropy, continued from the converged state, 2 runs (20 atoms, 200 k-points, spin-polarised): 71 s and 4.9 min (1,600-point k-mesh for the non-self-consistent bands) on 8 vCPUs (Intel Xeon).", "Together these used 54 vCPU-minutes."]}}